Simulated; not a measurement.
{"formula": "SiNF", "space_group": "Pmn2_1", "property": "lattice thermal conductivity", "of": {"temperature_K": 600}, "method": {"name": "the phonons' Boltzmann equation with three-phonon, four-phonon and isotope scattering, and wave-like tunnelling between branches, on forces from r²SCAN+rVV10", "program": "The DFT code, phono3py 4.13 and FourPhonon 1.3, with our own scripts for the force constants", "known_error": "In our test of r²SCAN+rVV10 near 300 K on 14 crystals of layers or chains, and none of molecules, it was typically a factor of 1.4 from the measured value, and mostly too high."}, "notes": ["The conductivity is a mean over directions, for the perfect lattice as it is at 0 K, whether or not that survives to this temperature.", "The force constants were fitted to the forces in 244 randomly displaced supercells, with Born charges found by perturbation theory with r²SCAN.", "Across weak bonds the value is the least sure: in three layered crystals, other random supercells moved it by 11 to 24%, and the ratio of the best direction to the worst by up to 37%.", "The strongest bonds set the cubic forces' share, which says little of a loosely held atom.", "The carriers' medians are weighted by the heat that each mode carries, and that of the free path needn't be the product of the other two. These medians follow whichever modes still carry the heat, so more scattering can raise them.", "The carriers' speed along a direction is only its part that way, and the figures that name no direction are of the mean.", "Branches are counted from the lowest at each wavevector.", "The phonons' mesh has 2,057 wavevectors, and a listed mode's share of the heat is that of all its equivalent wavevectors together. The modes nearest Γ also stand for the longer waves that the mesh misses, so their shares, and those of the lowest frequencies, depend on the mesh. The four-phonon rates are sampled at random, so the lifetime and share of a mode that is scattered mostly that way can be far off.", "Tunnelling between branches is in the conductivity, and is left out of the shares of the heat and of the medians.", "The grains' walls are taken to scatter every phonon. The values by axis within one grain include tunnelling.", "The crystal is taken as perfectly ordered, and any mixing of its elements on one kind of site, as in a solid solution, would usually lower the conductivity, and greatly if their masses differ widely.", "Wavevectors q are in the reciprocal axes of the conventional cell.", "The remaining notes are on the crystal's structure and ground state.", "The gap in r²SCAN+rVV10 is typically 20 to 30% too narrow, by our tests."], "caution": "The crystal's structure or ground state is in some doubt; see the notes after the results.", "values": {"conductivity_W_per_m_K": 15, "conductivity_by_axis_W_per_m_K": {"a": 25, "b": 2.2, "c": 19}, "isotopically_pure_conductivity_W_per_m_K": 16, "conductivity_in_100_nm_grains_W_per_m_K": 13, "conductivity_by_axis_within_one_100_nm_grain_W_per_m_K": {"a": 21, "b": 1.7, "c": 16}, "frequency_below_which_heat_is_carried_in_100_nm_grains_cm-1": {"50%": 365, "90%": 642}, "percent_of_heat_by_the_lowest_three_branches_in_100_nm_grains": 25, "lattice_thermal_diffusivity_mm2_per_s": 4.9, "isochoric_heat_capacity_MJ_per_m3_K": 3.12, "heat_carriers": {"median_free_path_nm": 8.4, "median_speed_km_per_s": 5.3, "median_lifetime_ps": 1.5, "percent_of_heat_capacity_that_carries_half_the_heat": 7.4}, "heat_carriers_along_the_best_direction": {"median_speed_km_per_s": 4.9, "median_lifetime_ps": 1.5, "percent_of_heat_capacity_that_carries_half_the_heat": 4.2}, "heat_carriers_along_the_worst_direction": {"median_speed_km_per_s": 2.2, "median_lifetime_ps": 6.1, "percent_of_heat_capacity_that_carries_half_the_heat": 0.34}, "frequency_below_which_heat_is_carried_cm-1": {"50%": 341, "90%": 617}, "percent_of_heat_by_frequency_cm-1": {"0 to 100": 26, "100 to 200": 10, "200 to 300": 8, "300 to 400": 21, "400 to 500": 17, "500 to 600": 7, "600 to 700": 5, "700 to 800": 1, "over 800": 4}, "percent_of_heat_by_branch": {"1": 7, "2": 12, "3": 16, "4": 2, "5": 3, "6": 2, "7 to 18": 59}, "modes_that_carry_the_most_heat": [{"branch": 3, "at": "q = (1/17, 0, 0)", "equivalent_wavevectors": 2, "frequency_cm-1": 76, "speed_km_per_s": 10, "lifetime_ps": 24, "percent_of_heat": 2.2}, {"branch": 3, "at": "q = (1/17, 1/11, 0)", "equivalent_wavevectors": 4, "frequency_cm-1": 78, "speed_km_per_s": 10, "lifetime_ps": 15, "percent_of_heat": 2.1}, {"branch": 2, "at": "q = (0, 0, 1/11)", "equivalent_wavevectors": 2, "frequency_cm-1": 40, "speed_km_per_s": 6.2, "lifetime_ps": 65, "percent_of_heat": 1.9}, {"branch": 2, "at": "q = (0, 1/11, 1/11)", "equivalent_wavevectors": 4, "frequency_cm-1": 43, "speed_km_per_s": 6.0, "lifetime_ps": 29, "percent_of_heat": 1.4}, {"branch": 2, "at": "q = (1/17, 0, 0)", "equivalent_wavevectors": 2, "frequency_cm-1": 44, "speed_km_per_s": 6.0, "lifetime_ps": 40, "percent_of_heat": 1.2}, {"branch": 2, "at": "q = (1/17, 1/11, 0)", "equivalent_wavevectors": 4, "frequency_cm-1": 49, "speed_km_per_s": 5.7, "lifetime_ps": 20, "percent_of_heat": 0.9}, {"branch": 3, "at": "q = (1/17, 1/11, 1/11)", "equivalent_wavevectors": 8, "frequency_cm-1": 93, "speed_km_per_s": 8.0, "lifetime_ps": 5.8, "percent_of_heat": 0.9}, {"branch": 3, "at": "q = (0, 0, 1/11)", "equivalent_wavevectors": 2, "frequency_cm-1": 58, "speed_km_per_s": 7.9, "lifetime_ps": 18, "percent_of_heat": 0.8}], "heat_capacity_weighted_anharmonic_linewidth_percent_of_frequency": 1.9, "cubic_forces_at_classical_thermal_displacements_percent_of_harmonic": 17, "four_phonon_percent_of_heat_carrying_phonons_scattering": 23, "tunnelling_percent_of_conductivity": 2}, "structure": {"cell": {"a": 2.892, "b": 4.823, "c": 4.829}, "sites": [["Si", "2a", 0, 0.1114, 0], ["N", "2a", 0, 0.984, 0.3332], ["F", "2a", 0, 0.4399, 0.0243]], "relaxed_in": "r²SCAN+rVV10", "starting_structure": "a calculated one from the Alexandria database"}, "ground_state": {"method": "r²SCAN+rVV10", "program": "dft", "energy_above_hull_meV_per_atom": 13, "magnetic_order": "none"}, "notes_on_the_results": {"notes": ["The conductivity would be 39% higher without four-phonon scattering, and 6% lower in the relaxation-time approximation.", "Our own correction for the longest sound waves, which phono3py's mesh samples poorly, gives 6% of the conductivity.", "By the fitted force constants, the lowest optical mode at Γ is 140 cm⁻¹, with 52% of its kinetic energy on F, 36% on N and 13% on Si; and the lowest mode of the waves that double the cell, at q = (0, 1/2, 0), is 55 cm⁻¹, moving the atoms mostly along a, with 51% of its kinetic energy on Si, 25% on N and 24% on F. A mode can be low because its atoms are heavy, so these shares needn't show which atom is held most loosely.", "A separate calculation of its harmonic spectrum, by frozen waves, found no imaginary mode at its own wavevectors.", "The remaining notes are on the crystal's structure and ground state.", "The crystal lies 13 meV per atom above another structure of this formula, one from our own calculations in space group Pca2_1."]}, "run_times": {"this_property": ["Drawing of randomly displaced supercells: 1 s on 4 vCPUs (Intel Xeon).", "r²SCAN+rVV10 single point, 244 runs: from 5 s (18 atoms, 3×3×3 k-mesh) to 16 s (30 atoms, 15 k-points) on 4 vCPUs (AMD EPYC), summing to 36 min.", "r²SCAN+rVV10 single point, 4 runs (30 atoms): from 6 s (20 k-points) to 8 s (3×3×3 k-mesh) on 16 vCPUs (AMD EPYC), summing to 29 s.", "r²SCAN DFPT permittivity and Born charges with their ground state (6 atoms, 128 k-points, further k-points of its own for the field's response): 10 s on 4 vCPUs (Intel Xeon 6975P-C).", "phono3py and FourPhonon, phonon Boltzmann transport with three-phonon scattering and randomly sampled four-phonon processes, after a fit of force constants to given forces (6 atoms, 2,057 three-phonon q-points): 3.8 min on 16 vCPUs (AMD EPYC).", "Together these used 3.5 vCPU-hours."]}}